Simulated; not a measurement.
{"formula": "Cs2KCeCl6", "space_group": "Fm-3m", "property": "relaxed structure and formation energy", "method": {"name": "r²SCAN+U (U = 1 eV on Ce)", "program": "dft", "known_error": "On oxides and halides of Ce and uranium in our tests, it missed measured formation enthalpies by 0.04 eV per atom on average."}, "notes": ["A learned potential took the relaxation's first steps, and DFT finished it. No distortion of lower symmetry was looked for, except any that an order of spins or orbitals brings, so the crystal may be unstable against one.", "The hull is built from a list of measured and predicted phases of these elements, in the same method. Most of those were relaxed by a learned potential and then loosely by DFT, which in a few left the potential's cell as it was.", "The energies of the metals with a U, and of O₂, F₂ and Cl₂, each have a shift that is fitted to measured formation enthalpies.", "The formation energy is relative to bcc Cs, bcc K, Ce's fitted energy and Cl₂'s fitted energy.", "Our list of phases has no other structure of this formula, so none was compared.", "The relaxed crystal is itself among the listed phases, one from the Materials Project.", "The electrons with a U may settle in several states, and this is the lowest that a search found in this cell. The moment on Ce is the spin alone, without the orbital moment, which opposes the spin and is usually larger.", "In our tests on UO₂, CeO₂ and CeF₃, the gap in r²SCAN+U was about 1 to 3 eV too narrow (against the measured gaps in Chen and Kaltsoyannis, J. Phys. Chem. C 126, 11426, 2022; Lukens et al., Chemical Science, 2023; and Itoh et al., Journal of Luminescence, 2009).", "r²SCAN+U can choose the wrong magnetic order, or give one to a crystal that really has none."], "caution": "Some of these results are doubtful; see the notes after them.", "structure": {"cell": {"a": 11.426}, "sites": [["Cs", "8c", 0.25, 0.25, 0.25], ["K", "4a", 0, 0, 0], ["Ce", "4b", 0.5, 0.5, 0.5], ["Cl", "24e", 0.26, 0, 0]], "relaxed_in": "r²SCAN+U (U = 1 eV on Ce)", "before_relaxation": {"source": "a calculated one from the Materials Project", "space_group": "Fm-3m", "cell": {"a": 11.564}, "sites": [["Cs", "8c", 0.25, 0.25, 0.25], ["K", "4a", 0, 0, 0], ["Ce", "4b", 0.5, 0.5, 0.5], ["Cl", "24e", 0.2622, 0, 0]]}}, "values": {"formation_energy_eV_per_atom": -2.459, "energy_above_hull_meV_per_atom": 21, "band_gap_eV": 2.17, "gap_is_direct": true, "least_direct_gap_eV": 2.17, "density_g_per_cm3": 2.93, "volume_Å3_per_atom": 37.29, "magnetic_order": "ferromagnetic", "kind_of_order_is_decided_in_this_method": false, "net_moment_μB_per_formula_unit": 1.0, "dimensions_of_bonding": 3, "is_polar": false, "nearest_neighbours_Å": {"Ce–Cl": 2.74, "K–Cl": 2.97, "Cs–Cl": 4.04}, "neighbours": {"Cs": "12 Cl at 4.04 Å [CsCl₁₂ cuboctahedron]", "K": "6 Cl at 2.97 Å [KCl₆ octahedron]", "Ce": "6 Cl at 2.74 Å [CeCl₆ octahedron]", "Cl": "1 Ce at 2.74 Å, 1 K at 2.97 Å and 4 Cs at 4.04 Å"}, "lowest_mixture_of_other_formulas": [{"formula": "Cs2CeCl5", "space_group": "Pnma", "share_of_atoms": 0.8, "formation_energy_eV_per_atom": -2.544, "structure_is_by_analogy": true}, {"formula": "KCl", "space_group": "Fm-3m", "share_of_atoms": 0.2, "formation_energy_eV_per_atom": -2.226, "structure_is_from": "the Materials Project"}], "energy_above_that_mixture_meV_per_atom": 21}, "notes_on_the_results": {"notes": ["The magnetic order is undecided, since the lowest states are too close to rank with confidence. The spins lie 8.1 Å or more apart and hardly couple, so they would be paramagnetic at all but the lowest temperatures.", "Occupations of the f shells' natural orbitals, out of 1 for each spin, with U = 1 eV on Ce: Ce, majority 1.00, 0.03 × 3, 0.01 × 3 and minority 0.02 × 3, 0.01 × 3, 0.00.", "The band gap is direct, at L. Both edges of the gap belong to the majority spin. The valence bands are as high at W, to within 0.01 eV."]}, "run_times": {"relaxation_and_ground_state": ["r²SCAN+U single point, 8 runs: from 8 s (10 atoms, 16 k-points, light settings) to 47 s (20 atoms, 16 k-points, spin-polarised, light settings) on 4 vCPUs (Intel Xeon), summing to 3.2 min.", "r²SCAN+U search for the lowest filling of the orbitals, 2 runs (10 atoms, 2×2×2 k-mesh, spin-polarised, light settings): 11 to 18 s each on 4 vCPUs (Intel Xeon).", "r²SCAN+U relaxation (10 atoms, 3×3×3 k-mesh, spin-polarised, 6 steps): 98 s on 4 vCPUs (Intel Xeon).", "r²SCAN+U relaxation, 3 runs (spin-polarised, 2 steps): from 27 s (10 atoms, 128 k-points) to 33 s (20 atoms, 64 k-points) on 16 vCPUs, summing to 88 s.", "r²SCAN+U single point with band energies, 2 runs (10 atoms, 128 k-points, spin-polarised): 14 s (bands at 21 k-points) and 16 s (bands at 22 k-points) on 16 vCPUs (Intel Xeon).", "Together these used 53 vCPU-minutes."]}}